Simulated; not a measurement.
{"formula": "La2ScAlO6", "space_group": "P2_1/c", "property": "point defect", "of": {"defect": "Sc on La's site"}, "method": {"name": "DD-RSH-CAM supercell at one k-point, with the atoms held where r²SCAN left them after a search in PBEsol, and corrected for its size", "program": "VASP 6.6.1, with our DFT code for the band gap and the permittivities, and pydefect 0.10.1 for the correction"}, "notes": ["Charges from +2 to −2 were calculated, in a supercell of 80 atoms whose images lie 11.1 Å apart. There, at one mean-value k-point, away from Γ, VASP relaxed 18 defect structures with PBEsol, and then, with r²SCAN, the best at each charge that the defect held. A relaxation stops, often at its first step in the second functional, once it is predicted to gain under 4 meV more in the first or 8 meV in the second, and that gain is counted. One that runs out of steps may have up to 50 meV left. The size correction (after Kumagai and Oba) uses a static permittivity of 26 to 30 by axis.", "Where Sc has a partly filled d or f shell, its levels are less sure, since its structures and spins come from semilocal functionals, and a hybrid too can misplace such a shell. Much of the conduction-band bottom lies on La, whose 4f levels r²SCAN misplaces, so the defect's levels are less sure than usual.", "An electron that might trap itself beside it wasn't sought. This Sc has no valence electron left to give once the defect's charge is 0, so at +2 the further holes are on the host's atoms. Only the nearest neighbours are listed, so longer bonds may be left out.", "The remaining notes are on the crystal's structure and ground state.", "The gap in r²SCAN is typically 20 to 30% too narrow, by our tests."], "caution": "Some of these results are doubtful; see the notes after them.", "structure": {"cell": {"a": 5.555, "b": 5.548, "c": 9.593, "beta": 125.12}, "sites": [["La", "4e", 0.257, 0.0227, 0.7509], ["Sc", "2a", 0, 0, 0], ["Al", "2d", 0.5, 0, 0.5], ["O", "4e", 0.1869, 0.0118, 0.2605], ["O", "4e", 0.2743, 0.7136, 0.0391], ["O", "4e", 0.3273, 0.2322, 0.0394]], "relaxed_in": "r²SCAN", "starting_structure": "a calculated one from the Alexandria database"}, "values": {"host_band_gap_eV": 6.93, "stable_charges": [2, 0, -1], "transition_levels": [{"charges": "+2/0", "above_valence_band_eV": 1.57, "below_conduction_band_eV": 5.37}, {"charges": "0/-1", "above_valence_band_eV": 6.16, "below_conduction_band_eV": 0.78}]}, "ground_state": {"method": "r²SCAN", "program": "our DFT code", "energy_above_hull_meV_per_atom": 17, "magnetic_order": "none"}, "notes_on_the_results": {"notes": ["VASP then ran DD-RSH-CAM on five of the defect's structures and on the perfect cell, with the atoms held. Those are the states that were stable in r²SCAN or might become so, with any other spin that lay lowest in PBEsol but that neither of the two could hold, and the hybrid hasn't tested any other charge. The valence-band top is the perfect cell's highest level, moved by r²SCAN's step from its k-point to the true top, and the gap of 6.9 eV is DD-RSH-CAM's by our DFT code. DD-RSH-CAM's share of exact exchange falls from 100% at short range to 22% at long range, which is the inverse of the crystal's electronic permittivity, and is half way between at 0.3 Å.", "As the Fermi level rises through the gap, the defect's charge goes from +2 to 0, then −1. (+2/0) lies 1.57 eV above the valence-band top and 5.37 eV below the conduction-band bottom. It takes more than one electron at once (negative U), and there the charge +1 lies 0.38 eV higher. (0/−1) lies 6.16 eV above the valence-band top and 0.78 eV below the conduction-band bottom.", "Counting from the valence-band top, the study from r²SCAN's energies, in HSE06's gap of 5.9 eV, has (+2/0) at 0.67 eV; (0/−1) at 5.31 eV; (−1/−2) at 5.89 eV. That puts (+2/0) 5.24 eV, (0/−1) 0.60 eV and (−1/−2) 0.02 eV below HSE06's conduction-band bottom.", "At a charge of 0, it has 8 O at 2.19 to 2.99 Å, where La had 8 O at 2.41 to 2.85 Å. At a charge of −1, with one unpaired electron and 84% of the atoms' spin on one Sc, it has 6 O at 2.24 to 2.47 Å, where La had 8 O at 2.41 to 2.85 Å (of which 3 O are now 3.07 to 3.28 Å away), and lies 0.7 Å off the site. At a charge of +2, it has 7 O at 2.10 to 2.88 Å, where La had 8 O at 2.41 to 2.85 Å (of which 2 O are now 3.05 to 3.26 Å away), and lies 0.6 Å off the site, and one O atom has moved 1.4 Å off its site, and two O have formed a bond of 1.52 Å.", "At a charge of +2, DD-RSH-CAM leaves a force of 1.1 eV/Å, net of any in the perfect cell, on an atom, so that state might gain up to some tenths of an eV by relaxing.", "In the study in r²SCAN, but for the move of the valence-band top to HSE06's, the last hole at a charge of +2 is bound hardly more deeply, if at all, than one that traps itself in the perfect crystal, which gains at least 0.32 eV with its self-interaction avoided. So it may belong or pass to the host, and that charge may not be stable. In the study in r²SCAN, the last electron at a charge of −1 is bound hardly more deeply, if at all, than one that traps itself in the perfect crystal, which gains 0.56 eV with its self-interaction avoided. So it may belong or pass to the host, and that charge may not be stable. In our tests on nine oxides of Zn, Cd or main-group metals, DD-RSH-CAM's gap was always wider than the measured one, by 0.7 eV on average. So this gap may be too wide, and levels may lie nearer one edge or both than is given."], "on_the_method": {"known_error": "This sort of defect wasn't checked systematically, but donors' levels deeper than 0.1 eV were 0.4 eV from measured ones on average, and anion vacancies' 0.2 eV."}}, "run_times": {"this_property": ["Our DFT code, r²SCAN DFPT permittivity and Born charges with their ground state (20 atoms, 36 k-points, further k-points of its own for the field's response): 17 s on 16 vCPUs (AMD EPYC).", "Our DFT code, RPA@r²SCAN dielectric matrix at one q-point with its ground state (20 atoms, 2 k-points, 1,009 empty bands, 150 eV screening cutoff): 28 s on 16 vCPUs (Intel Xeon).", "Our DFT code, DD-RSH-CAM single point (20 atoms, 24 k-points): 37 s on 16 vCPUs (AMD EPYC).", "Our DFT code, DD-RSH-CAM's screened stand-in single point with band energies (20 atoms, 24 k-points, bands at 4 k-points): 59 s on 16 vCPUs (AMD EPYC).", "Our DFT code, r²SCAN single point (20 atoms, 36 k-points): 9 s on 4 vCPUs (Intel Xeon).", "Our DFT code, HSE06 single point with band energies (20 atoms, 24 k-points, bands at 4 k-points): 1.7 min on 16 vCPUs (AMD EPYC).", "Our DFT code, r²SCAN single point with band energies (20 atoms, 72 k-points, bands at 4 k-points): 17 s on 4 vCPUs (Intel Xeon).", "Our DFT code, r²SCAN DFPT Γ-point phonons, permittivity and Born charges with their ground state (20 atoms, 36 k-points, further k-points of its own for the field's response): 44 s on 16 vCPUs (AMD EPYC).", "pydefect, finite-size charge corrections, 30 runs: 2 to 5 s each on 4 vCPUs, summing to 89 s.", "Its runs, timed or not, include those on the perfect crystal, and the semilocal search for the defect's structures."]}}